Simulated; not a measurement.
{"property": "binding of a point defect to a dislocation", "host": "GaP", "host_structure": "zinc-blende", "dislocation": "Lomer edge dislocation", "burgers_vector": "1/2⟨110⟩, 3.86 Å long", "line": "⟨110⟩", "glide_plane": "{001}", "core": "P core", "form": "5/7 ring (rings as seen along the line)", "defect": "C in place of Ga", "series": ["Substitutes for Ga, and its vacancy, at the Lomer edge dislocation (P core) in GaP, by defect", "C in place of Ga at the dislocations of GaP, by dislocation"], "definition": "The defect's energy in the perfect crystal less that at its best place found at the core, each over the same cell without it, so that a positive value means attraction. The defect is defined by the atoms added and removed, and may take any shape. The main value has the Fermi level at the middle of each method's own gap, and on each side the charge that HSE06 makes stable there, among those found. The cores' own bands keep their filling. The guest has left its site and is bonded to Ga, as when it changes places with a neighbour, both at the core and in the perfect crystal. No start had the guest and that neighbour far apart, which may be lower still.", "cell": "A periodic cell of 560 atoms, 15.4 Å long along the line, has two straight dislocations of opposite sign. Each lies 19 Å from the nearest other, and the cell was strained to cancel its mean stress, except along the line. The two cores are chemically unlike, and can carry opposite charges, which shifts each one's electrostatic potential. One dislocation takes the defect.", "method": "Plane-wave PAW DFT in our DFT code, at 0 K, with no vibrations or spin–orbit coupling. Every run has a cutoff of 330 eV (the middle of its fade, and below the program's default for many elements) and Gaussian smearing of 0.01 eV. r²SCAN relaxed the structures, at its own lattice. The values in HSE06 and a dielectric-dependent r²SCAN hybrid (10.7% exact exchange, which is 1/ε∞ in r²SCAN) are single points on those. Each supercell's energy follows our DFT code's search for lower electronic states, magnetic ones included. The reference is a perfect supercell of 576 atoms with the same length along the line. Forces are under 0.02 eV/Å, at the k-point (¼, ¼, ¼). Charged cells have Kumagai and Oba's correction, with r²SCAN's static permittivity (a mean of 11.4), and the two cells are aligned by the potential at the atoms farthest from the cores. A charge counts only where our own test finds its carriers bound to the defect, and not spread through the cell or along a core. A carrier that only a hybrid's own relaxation would trap is missed.", "search": "At the core the learned potential PET-MAD made 56 relaxations, from unlike sites and from random leaps. At each charge of the main search another learned potential relaxed 36 starts. DFT relaxed 32 structures: the lowest of those and some sites picked for their strain or bonding, and at other charges its own lowest and some with a bond opened, and some in which the guest had changed places with a neighbour, on selected bonds only. The perfect crystal was searched likewise, with 12 in DFT, some from such a change of places.", "known_errors": "This kind of calculation missed its small check against measurements. In Si, r²SCAN binds neutral O 44% and neutral B 90% more strongly than measured, and neutral Au 53% more weakly, though measurements average over sites. A weaker check of sites, mostly against images of nitride alloys, passed with 9 of 10: in eight cases in GaN, AlN and diamond (four from one experiment) r²SCAN puts the solute on the observed side of the core, as its size alone would, and in GaN it picks the dislocation that gathers more Al, but not the one that gathers more Mg. Binding energies in other hosts, and the charge levels, are unchecked. In 15 repeats, a cell with 1.8 times the atoms changed r²SCAN's binding by 0.025 eV (3%) on average, and by up to 0.08 eV (20%) for a charged dopant in GaAs. In 5, a longer line changed it by 0.016 eV (1%) on average. In 29 random cases, two searches from different seeds, one twice as wide and neither with exchanges of atoms, gave main values within 0.05 eV in 25. For a vacancy and an interstitial in SiC they differed by 0.6 and 0.7 eV (19 and 66%). In 6 cases the energy at some charge differed by over 0.1 eV, so the other charges and the levels are less sure. On 67 bindings in 14 semiconductors, r²SCAN in VASP differed by 0.024 eV (2%) on average, and at most by 0.18 eV (43%), for Cu in InP. That leaves out five in which VASP ended in another spin state, and those in which it gave no value. In 58 tests of r²SCAN, PBEsol and RPBE on small cells, these settings gave forces within 0.5% of those at 600 eV with the default cores.", "doubts": ["A charged defect's binding here includes the electrostatic potential of a charged line, which depends on the distance to the other core, and in a real crystal on its screening.", "Some of these results are doubtful; see the notes after them."], "charge": {"at_the_core": 1, "in_the_perfect_crystal": 1}, "binding_energy_eV": {"r²SCAN": 1.84, "HSE06": 1.91, "dielectric-dependent r²SCAN hybrid": 1.9}, "agreement": "All find attraction. They span 0.07 eV, or 4% of their mean size.", "by_charge": {"+1": {"r²SCAN at the core": "1 P + 3 Ga at 1.77–2.07 Å, 0.0 μB", "r²SCAN in the perfect crystal": "1 P + 3 Ga at 1.82–2.14 Å, 0.0 μB", "binding_eV": {"r²SCAN": 1.84, "HSE06": 1.91}}, "0": {"r²SCAN at the core": "1 P + 3 Ga at 1.78–2.01 Å, 1.0 μB", "r²SCAN in the perfect crystal": "1 P + 3 Ga at 1.83–2.12 Å, 1.0 μB", "binding_eV": {"r²SCAN": 1.97, "HSE06": 2.05}}, "−1": {"r²SCAN at the core": "1 P + 3 Ga at 1.78–2.00 Å, 0.0 μB", "r²SCAN in the perfect crystal": "3 P at 1.82–1.83 Å, 0.0 μB", "binding_eV": {"r²SCAN": 2.0, "HSE06": 2.06}}, "−2": {"r²SCAN at the core": "3 P at 1.77–1.79 Å, 1.0 μB, but not stable while the clean core is neutral, so the core itself may hold these carriers", "r²SCAN in the perfect crystal": "not calculated"}, "−3": {"r²SCAN at the core": "3 P at 1.76–1.79 Å, 0.0 μB, but not stable while the clean core is neutral, so the core itself may hold these carriers", "r²SCAN in the perfect crystal": "not calculated"}}, "charge_levels": {"about": "Transitions between the charges that count, in eV above the perfect crystal's valence edge, so with no shallow, hydrogen-like ones. HSE06 has only the charges that r²SCAN makes stable, or nearly so, in or near its gap, at the core or in the crystal. The core's are given only within the window in which the clean core stays neutral, as judged by the clean array's bands and by opening a bond to trap two carriers.", "r²SCAN": {"crystal's_gap": 1.85, "in_the_perfect_crystal": {"+1/0": 1.11, "0/−1": 1.2}, "window": [0.34, 1.14], "at_the_core": {"+1/0": 0.98}, "binding_eV_with_the_Fermi_level_at_the_window's_ends": [1.84, 1.97]}, "HSE06": {"crystal's_gap": 2.23, "in_the_perfect_crystal": {"+1/−1": 1.46}, "window": [0.37, 1.59], "at_the_core": {"+1/0": 1.33, "0/−1": 1.44}, "binding_eV_with_the_Fermi_level_at_the_window's_ends": [1.91, 2.06]}}, "by_place": {"about": "r²SCAN's binding at each unlike place that it relaxed, with the charge +1 there and in the perfect crystal. It leaves out 3 where the defect didn't hold that charge or the other dislocation changed, which may be lower. In the crystal the guest has changed places with a neighbour, so a place where it has kept its site is omitted, unless that is the best. Where the guest has left its site, x and y are its own, and the volume is that site's. ", "columns": ["x from the core's middle (Å)", "y", "the clean site's volume (% over the crystal's)", "nearest atoms", "binding (eV)"], "rows": [[0.0, 3.9, -8.8, "1 P + 3 Ga at 1.77–2.07 Å", 1.84], [-0.1, 3.7, -6.3, "1 P + 3 Ga at 1.74–2.06 Å", 1.61], [1.7, 6.2, -8.8, "1 P + 3 Ga at 1.77–2.08 Å", 1.33], [-1.1, 1.2, -6.3, "2 P + 2 Ga at 1.87–2.14 Å", 0.42], [5.0, 0.4, 2.2, "1 P + 2 Ga at 1.80–2.13 Å", -0.43], [6.3, -2.2, 2.2, "1 P + 2 Ga at 1.82–2.15 Å", -0.53]]}, "structures_in_r²SCAN": {"about": "Of the main states. Atoms are given in Å from the guest, with z along the line, and at the core y normal to {001}. The crystal's nearest neighbours are 2.36 Å apart. A Löwdin charge depends on its basis, and suits only a comparison of the two places.", "clean_core": {"period_ang": 3.86, "in_7.71_ang_of_line": {"rings_of_3_4_5_or_7_atoms": {"5": 4, "7": 4}, "atoms_without_their_four_usual_neighbours": {"P bonded to 3 Ga and 1 P": 4}}, "shortest_and_longest_bonds_ang": {"Ga–P": [2.26, 2.55], "P–P": [2.24, 2.24]}, "least_and_greatest_bond_angle_deg": [94, 128]}, "at_the_core": {"ang_from_the_core's_middle": 3.9, "side": "the extra half-plane's (compressed)", "clean_site's_Voronoi_volume_percent_over_the_crystal's": -8.8, "clean_site's_neighbours": {"P": 4}, "electron's_potential_energy_at_the_clean_site_over_the_far_atoms'_eV": -0.02, "nearest_atoms": "1 P + 3 Ga at 1.77–2.07 Å", "ang_off_its_site": 2.11, "host_atoms_that_moved_over_0.3_bonds": 1, "Lowdin_charge_e": -0.81, "moment_added_to_the_cell_muB": 0.0, "charge_correction_eV": 0.08, "shape": "The guest has left its site and is bonded to Ga, as when it changes places with a neighbour. The clean site is the one that it has left.", "atoms": ["C 0.00 0.00 0.00", "P 0.00 1.00 1.47", "Ga -1.50 -1.35 -0.13", "Ga 1.50 -1.35 -0.13", "Ga 0.00 1.06 -1.79", "P -1.78 2.28 1.68", "P 1.78 2.28 1.68", "P 0.00 0.01 3.47", "P 1.12 -2.85 1.70", "P -1.12 -2.85 1.70", "P 3.56 -0.38 -0.20", "P -3.56 -0.38 -0.20", "P -1.12 -2.76 -2.04", "P 1.12 -2.76 -2.04", "P 1.88 2.34 -2.10", "P -1.88 2.34 -2.10", "P 0.00 0.00 -3.91", "Ga -1.91 3.67 -0.23", "Ga 1.91 3.67 -0.23", "Ga 3.68 0.90 1.72", "Ga -3.68 0.90 1.72"]}, "in_the_perfect_crystal": {"nearest_atoms": "1 P + 3 Ga at 1.82–2.14 Å", "ang_off_its_site": 2.14, "host_atoms_that_moved_over_0.3_bonds": 1, "Lowdin_charge_e": -0.74, "moment_added_to_the_cell_muB": 0.0, "charge_correction_eV": 0.07, "shape": "The guest has left its site and is bonded to Ga, as when it changes places with a neighbour.", "atoms": ["C 0.00 0.00 0.00", "P 0.00 -1.81 0.00", "Ga 1.96 0.84 0.00", "Ga -0.98 0.84 -1.70", "Ga -0.98 0.84 1.70", "P -2.07 -2.80 0.00", "P 1.04 -2.80 1.80", "P 1.04 -2.80 -1.80", "P -3.28 0.24 -1.90", "P 3.28 0.24 -1.90", "P -3.28 0.24 1.90", "P 3.28 0.24 1.90", "P 0.00 0.24 -3.80", "P 0.00 0.24 3.80", "P -1.08 3.25 1.88", "P -1.08 3.25 -1.88", "P 2.17 3.25 0.00"]}}, "notes_on_the_results": {"doubts": ["So whatever happens over about 5 Å from a core may owe more to the cell than to a lone dislocation."]}, "run_times": ["r²SCAN relaxation of the host alone in the dipole's cell, with a search for lower electronic states, in our DFT code (560 atoms): 37 s on one H200.", "a search of a defect's sites and shapes, with the learned potential PET-MAD, 2 runs (560 to 576 atoms): 317 to 322 s each on 16 vCPUs (AMD EPYC 9755).", "r²SCAN relaxation of the defect in the dipole's cell, with a search for lower electronic states, in our DFT code, 32 runs (560 atoms): 40 to 515 s each on one H100.", "relaxations with a learned potential, and not DFT, 9 runs (560 to 576 atoms): 4 to 9 s each on one shared H100.", "r²SCAN relaxation of the host after the guest has left, in the dipole's cell, with a search for lower electronic states, in our DFT code, 5 runs (560 atoms): 44 to 48 s each on one H100.", "HSE06 single point of the defect in the dipole's cell, with a search for lower electronic states, in our DFT code, 5 runs (560 atoms): 83 to 112 s each on one H100.", "HSE06 single point of the host alone in the dipole's cell, with a search for lower electronic states, in our DFT code (560 atoms): 84 s on one H200.", "r²SCAN relaxation of carriers that the clean core traps, in the dipole's cell, with a search for lower electronic states, in our DFT code, 2 runs (560 atoms): 68 to 69 s each on one H200.", "dielectric-dependent r²SCAN hybrid single point of the defect in the dipole's cell, with a search for lower electronic states, in our DFT code (560 atoms): 109 s on one H100.", "dielectric-dependent r²SCAN hybrid single point of the host alone in the dipole's cell, with a search for lower electronic states, in our DFT code (560 atoms): 104 s on one H200.", "r²SCAN relaxation of the host alone in the perfect supercell, with a search for lower electronic states, in our DFT code (576 atoms): 35 s on one H200.", "r²SCAN relaxation of the defect in the perfect supercell, with a search for lower electronic states, in our DFT code, 12 runs (576 atoms): 42 to 150 s each on one H100.", "HSE06 single point of the defect in the perfect supercell, with a search for lower electronic states, in our DFT code, 3 runs (576 atoms): 86 to 100 s each on one H100.", "HSE06 single point of the host alone in the perfect supercell, with a search for lower electronic states, in our DFT code (576 atoms): 79 s on one H200.", "dielectric-dependent r²SCAN hybrid single point of the defect in the perfect supercell, with a search for lower electronic states, in our DFT code (576 atoms): 120 s on one H100.", "dielectric-dependent r²SCAN hybrid single point of the host alone in the perfect supercell, with a search for lower electronic states, in our DFT code (576 atoms): 112 s on one H200."]}